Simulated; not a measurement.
{"formula": "YPd5As", "space_group": "P4/mmm", "property": "surface energy and work function", "of": {"face": "(1 0 0)", "termination": "half a plane of YPd2, with Pd3As at 2.04 Å beneath it as cut"}, "method": {"name": "r²SCAN on a slab", "program": "dft", "known_error": "In our r²SCAN tests, work functions were 0.2 eV too low on average and up to 0.7 (37 faces of 16 crystals), and five elements' mean surface energies within 21% of measurement; compounds' are untested."}, "notes": ["The surface stress is rough: in our test on one face of a metal, it went from 0.8 to 1.9 N/m with the mesh and the thickness.", "The cut leaves half of one plane on each side, and a face that ends in a whole plane can have very different values.", "The cut breaks 24.1 Pd–Pd (2.88 to 2.95 Å), 13.8 Y–Pd (2.88 to 2.91 Å) and 6.9 Pd–As (2.52 Å) bonds per nm², for the two new faces together.", "The slab is bare and stoichiometric. A learned potential (PET-OMat) chose its cut and starting positions, from which r²SCAN relaxed it. A reconstruction may have been missed, and no other thickness was tried."], "values": {"surface_energy_J_per_m2": 1.49, "work_function_eV": 3.97, "tensile_surface_stress_averaged_over_directions_N_per_m": 1.1, "outer_atoms_move_out_from_slab_middle_A": {"Y": -0.05, "Pd": -0.16}}, "structure": {"cell": {"a": 4.08, "c": 7.109}, "sites": [["Y", "1a", 0, 0, 0], ["Pd", "1c", 0.5, 0.5, 0], ["Pd", "4i", 0, 0.5, 0.2924], ["As", "1d", 0.5, 0.5, 0.5]], "relaxed_in": "r²SCAN", "starting_structure": "a calculated one from the Alexandria database", "slab": {"atoms": 56, "thickness_A": 16.3, "surface_cell": {"a": 4.08, "b": 14.22, "gamma": 90.0}}}, "ground_state": {"method": "r²SCAN", "program": "dft", "energy_above_hull_meV_per_atom": 0, "magnetic_order": "none"}, "notes_on_the_results": {"notes": ["Another cut of this face gives 1.47 J/m², as the mean of its two sides."]}, "run_times": {"this_property": ["The learned potential PET-OMat, first guess at the structure, which DFT may not use (7 atoms): 8 s on 4 vCPUs (AMD EPYC).", "The learned potential PET-OMat, screening and relaxations of candidate slabs, 3 runs (at most 112 atoms): from 30 s (1 face) to 3.2 min (13 faces) on 16 vCPUs, summing to 4.2 min.", "r²SCAN relaxation in a fixed cell, 5 runs (cell with vacuum): from 35 s (28 atoms, 49 k-points, 4 steps) to 1.7 min (28 atoms, 45 k-points, 4 steps) on 16 vCPUs (Intel Xeon), summing to 6.7 min.", "r²SCAN single point, 8 runs: from 40 s (28 atoms, 100 k-points, cell with vacuum) to 2.9 min (56 atoms, 56 k-points, cell with vacuum) on 16 vCPUs, summing to 12 min.", "r²SCAN single point, 2 runs (7 atoms): 58 s (1,792 k-points) and 86 s (1,862 k-points) on 4 vCPUs (Intel Xeon).", "Together these used 6.2 vCPU-hours.", "These runs were for 5 cuts of its faces together."]}}